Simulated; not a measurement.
{"formula": "InO", "space_group": "I4/mmm", "property": "vacancy", "of": {"defect": "In vacancy", "charge": 0}, "method": {"name": "r²SCAN supercell, relaxed in a fixed cell", "program": "dft", "known_error": "In 25 pure metals the vacancy's energy was 0.3 eV from the measured one on average and up to 1.1 eV off, and five vacancies other than O's in compounds with a gap were 0.2 to 1.1 eV too low; no alloy or metallic compound was checked, and of magnetic compounds only two oxides, whose O vacancies were 0.3 and 0.9 eV too high."}, "notes": ["It is in a supercell of 64 atoms that repeats every 11.1 Å.", "In the compound the chemical potential of In is at most its element's, and wherever it is lower, the vacancy costs less by as much.", "Only the neutral defect was calculated, though in a crystal with a gap a charged one may cost less.", "The remaining notes are on the crystal's structure and ground state.", "The gap of an oxide of Zn, Cd, In or tetravalent Sn in r²SCAN is often half the real one."], "values": {"formation_energy_with_its_atom_put_in_its_element_eV": 5.35, "the_same_with_no_atom_moved_eV": 6.89, "element_as": "tetragonal In (space group I4/mmm)", "change_of_net_moment_muB": 1.0}, "structure": {"cell": {"a": 3.914, "c": 9.507}, "sites": [["In", "4e", 0, 0, 0.1458], ["O", "4d", 0, 0.5, 0.25]], "relaxed_in": "r²SCAN", "starting_structure": "a calculated one from the Alexandria database"}, "ground_state": {"method": "r²SCAN", "program": "dft", "energy_above_hull_meV_per_atom": 0, "magnetic_order": "none"}, "notes_on_the_results": {"notes": ["Relaxing moves the nearest atoms: 4 O by 0.20 to 0.43 Å outwards. That counts only the distance from the site, and the whole move is up to 2.54 Å. The distances that shorten by 0.4 Å or more, to under 3.6 Å, are 2 In–O from 4.24 to 2.18 Å, 1 In–In from 3.91 to 3.34 Å, 1 O–O from 4.75 to 2.78 Å and 4 O–O from 5.50 to 3.51 Å.", "The crystal's gap in r²SCAN is 1.07 eV, and the vacancy leaves 1.0 electrons in it, about 0.3 eV above the valence band.", "A learned potential (PET-OMat) gave DFT its first guess, and found no other low minimum by pushing the atoms around this vacancy. Three further starting structures for DFT had a new bond between two of the vacancy's anions, or one anion moved into the empty site. One of the second kind gave the lowest form. Also relaxed: the same site from its first guess, 0.06 eV higher (its largest move is In's 0.36 Å); the same site from a starting structure with bonded anions, 2.92 eV higher (its largest move is O's 1.59 Å, its shortest new contact is O–O at 1.49 Å and its highest filled level lies about 0.3 eV above the valence band)."]}, "run_times": {"this_property": ["The learned potential PET-OMat, relaxations of a supercell with a vacancy (63 atoms, 1 defect position): 51 s on 16 vCPUs (AMD EPYC).", "r²SCAN relaxation in a fixed cell, 8 runs (9 k-points): from 25 s (63 atoms, 6 steps) to 2.4 min (63 atoms, 17 steps) on 16 vCPUs, summing to 7.7 min.", "r²SCAN single point, 13 runs (63 atoms): from 17 s (16 k-points) to 70 s (16 k-points, spin-polarised) on 16 vCPUs, summing to 8.2 min.", "r²SCAN single point, 3 runs: from 4 s (4 atoms, 256 k-points) to 30 s (63 atoms, 9 k-points) on 4 vCPUs (AMD EPYC), summing to 38 s.", "Together these used 4.5 vCPU-hours.", "Its runs, timed or not, include those on the perfect crystal, but not any shared ones behind its element's energy."]}}